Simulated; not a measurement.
{"formula": "Ge3Cl5F", "space_group": "Cm", "property": "orbital make-up of the electronic states", "method": {"name": "r²SCAN+rVV10, with Löwdin's projections of the states", "program": "our DFT code", "known_error": "In our tests on 61 crystals, our DFT code and VASP agreed within 0.05 eV on a centre and 1 point on a share nine times in ten, but another choice of orbitals often changes a share by 10 to 60% of itself, and typically moves a centre by 0.1 eV, or by 0.3 for an early metal's d and 0.7 for a metal's p."}, "notes": ["Our DFT code projects the states on free atoms' orbitals, made orthogonal by Löwdin's method, and our own script averages over energy, so counts and shares are approximate.", "A shell's centre is the mean energy of the middle 80% of its filled states, over all its element's atoms, and its marks are the means around their 10% and 90% points. Its count includes its share of the bonds, so a formally empty shell has one too.", "What a shell has below the lowest energy that is counted, as in the 2s bands of N, O and F, is left out, so its count can be short.", "Energies are from the valence-band top, and states are counted down to −12 eV, or −17 for Ge 4s. A shell may have gaps between its marks, so its centre is a mean and needn't be a level. Weight in a distant band can pull a mark far out, and the centre too.", "The shares of the highest filled and the lowest empty state are means over any states that are degenerate with them. Those within 0.3 eV can differ, since a flatter band nearby can outweigh that state.", "The rest of the states lies in shells that aren't named, such as most elements' outer s, or in no orbital, as between the atoms.", "The remaining notes are on the crystal's structure and ground state.", "The gap of a halide in r²SCAN+rVV10 is typically 25 to 35% too narrow, by our tests."], "caution": "The crystal's structure or ground state is in some doubt; see the notes after the results.", "structure": {"cell": {"a": 11.068, "b": 8.655, "c": 9.799, "beta": 96.52}, "sites": [["Ge", "2a", 0, 0, 0], ["Ge", "2a", 0.0723, 0, 0.6328], ["Ge", "2a", 0.3696, 0, 0.3024], ["Ge", "2a", 0.471, 0, 0.8474], ["Ge", "2a", 0.7075, 0, 0.5862], ["Ge", "2a", 0.7704, 0, 0.2167], ["Cl", "2a", 0.1741, 0, 0.8749], ["Cl", "2a", 0.2584, 0, 0.5596], ["Cl", "2a", 0.4913, 0, 0.101], ["Cl", "2a", 0.9529, 0, 0.3521], ["Cl", "4b", 0.0575, 0.3104, 0.5805], ["Cl", "4b", 0.234, 0.192, 0.2154], ["Cl", "4b", 0.4017, 0.3085, 0.8627], ["F", "2a", 0.6335, 0, 0.8586], ["F", "2a", 0.6837, 0, 0.376]], "relaxed_in": "r²SCAN+rVV10", "starting_structure": "a calculated one from the Alexandria database"}, "values": {"filled_shells": {"Ge 4s": {"electrons_per_atom": 1.8, "centre_eV": -5.32, "lower_mark_eV": -10.2, "upper_mark_eV": -0.4}, "Ge 4p": {"electrons_per_atom": 1.2, "centre_eV": -2.99, "lower_mark_eV": -4.9, "upper_mark_eV": -0.5}, "Cl 3p": {"electrons_per_atom": 5.3, "centre_eV": -2.38, "lower_mark_eV": -4.9, "upper_mark_eV": -0.9}, "F 2p": {"electrons_per_atom": 5.6, "centre_eV": -4.52, "lower_mark_eV": -7.5, "upper_mark_eV": -2.6}}, "shares_within_0.3_eV_of_the_valence_band_top_percent": {"Cl 3p": 53, "Ge 4s": 28, "Ge 4p": 14, "F 2p": 3, "the rest": 1}, "shares_within_0.3_eV_of_the_conduction_band_bottom_percent": {"Ge 4p": 74, "Cl 3p": 9, "Ge 4s": 2, "F 2p": 1, "the rest": 14}, "shares_of_the_highest_filled_state_percent": {"Cl 3p": 53, "Ge 4s": 29, "Ge 4p": 15, "F 2p": 2, "the rest": 1}, "shares_of_the_lowest_empty_state_percent": {"Ge 4p": 77, "Cl 3p": 7, "Ge 4s": 2, "the rest": 15}}, "ground_state": {"method": "r²SCAN+rVV10", "program": "our DFT code", "energy_above_hull_meV_per_atom": 71, "magnetic_order": "none"}, "notes_on_the_results": {"notes": ["The remaining notes are on the crystal's structure and ground state.", "The crystal's relaxation moved far from the starting structure."]}, "run_times": {"this_property": ["Our DFT code, r²SCAN+rVV10 single point with density of states (18 atoms, 48 k-points, 384-point k-mesh for the density of states): 94 s on 16 vCPUs (Intel Xeon)."]}}